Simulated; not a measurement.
{"formula": "K4NaU3O12", "space_group": "Im-3m", "property": "plasma frequency and Fermi velocity", "method": {"name": "r²SCAN", "program": "The DFT code and BoltzTraP2 26.3.1", "known_error": "In our tests on 28 metals, its plasma frequencies missed the measured ones by 13% in the median and were mostly too high, most of all in the magnets Fe and FeSn, at 1.7 and 2.6 times the measured."}, "notes": ["BoltzTraP2 interpolated the bands from 84 irreducible k-points. The sums over the Fermi surface are at 300 K, without spin–orbit coupling. The plasma frequency is Drude's, unscreened. All electrons are taken to have one mean free path λ, which isn't calculated. Correlations that make electrons heavier are left out.", "In reality an actinide's 5f bands are much changed by spin–orbit coupling and by correlation, which are left out, so these figures are only a rough guide wherever those bands reach the Fermi level.", "These are the figures of the magnetic order that is given, and can change much with that order.", "The remaining notes are on the crystal's structure and ground state.", "Without a U, r²SCAN can turn an insulating oxide or halide with moments into a metal.", "r²SCAN can give a metal moments that are too large, or that the real one lacks, and can choose the wrong order."], "caution": "The crystal's structure or ground state is in some doubt; see the notes after the results.", "structure": {"cell": {"a": 8.639}, "sites": [["K", "8c", 0.25, 0.25, 0.25], ["Na", "2a", 0, 0, 0], ["U", "6b", 0, 0.5, 0.5], ["O", "12d", 0.25, 0, 0.5], ["O", "12e", 0.2801, 0, 0]], "relaxed_in": "r²SCAN", "starting_structure": "a calculated one from the Alexandria database"}, "values": {"plasma_frequency_eV": 0.52, "rms_fermi_velocity_1e5_m_per_s": 0.47, "resistivity_times_mean_free_path_1e-16_ohm_m2": 102, "spin_polarisation_of_current_percent": -100}, "ground_state": {"method": "r²SCAN", "program": "dft", "energy_above_hull_meV_per_atom": 24, "magnetic_order": "ferromagnetic", "kind_of_order_is_decided_in_this_method": false}, "notes_on_the_results": {"notes": ["The mean plasma frequency is 0.02 eV for the majority spin and 0.52 eV for the minority spin, which add in squares. In these sums the two spins have 0.00 and 0.74 states per eV and atom. With one relaxation time, the current's spin polarisation is 100%, in favour of the minority spin.", "The remaining notes are on the crystal's structure and ground state.", "The magnetic order is undecided, since the lowest states are too close to rank with confidence.", "The ground state's Fermi level lies less than 0.1 eV below a gap of about 2.3 eV, with 1 hole between them for every 20 atoms. A functional without exact exchange, or a high symmetry, can spread out a carrier that the real crystal traps.", "The moments vanish in a run with spin–orbit coupling, so the magnetic order that is given may exist only without it."]}, "run_times": {"this_property": ["r²SCAN single point with band energies, 5 runs (20 atoms, 7×7×7 k-mesh, spin-polarised): from 21 s (bands at 20 k-points) to 76 s (bands at 320 k-points) on 16 vCPUs (Intel Xeon), summing to 3.6 min.", "BoltzTraP2, band interpolation and Boltzmann transport, 3 runs (20 atoms, 14 bands): from 4 s (35 irreducible k-points) to 7 s (84 irreducible k-points) on 4 vCPUs (AMD EPYC), summing to 16 s.", "Together these used 59 vCPU-minutes."]}}